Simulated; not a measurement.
{"guest": "Ta", "face": "TiN(100)", "about": "Ta in place of N, from the face inwards. That bears on whether it gathers at the face of a growing film of TiN, or is buried in it.", "method": "Plane-wave PAW DFT in VASP 6.6.1, with its usual datasets at 450 eV. rev-vdW-DF2 made the structures, from the proposals of the learned potential PET-MAD. RPBE, BEEF-vdW and r²SCAN+rVV10 are single points on those, with all lengths scaled to each one's own lattice. The face is an ideal one, in a small cell with no other defect, and energies are electronic unless they say otherwise. The slab is Ti48N48, 10.6 Å thick with its lowest 32 atoms held, in a cell of 0.72 nm² by 24.1 Å. Its k-mesh is 3×3 for structures and 4×4 shifted for energies, which are extrapolated from a Gaussian smearing of 0.2 eV, and have a dipole correction. The slab's runs have no spin, and each state was tested for a magnet from one start in rev-vdW-DF2. Against rev-vdW-DF2's, lengths are +1.1% in RPBE, +0.6% in BEEF-vdW, +0.0% in r²SCAN+rVV10. The guest is counted from solid Ta, and the atom that it replaces from NH3 less 3/2 H2, in the gas, which needn't be in equilibrium with this compound.", "search": "One N atom was replaced in each of 3 of its planes. At each site, PET-MAD relaxed 32 starts up to 1.5 Å off the site, and DFT the lowest one or two that stayed within 2.4 Å of it and left the other atoms on theirs. Any structure in which whole planes of the film had slid was set aside, even if lower, since these values are for the unfaulted film. The guest may be lower between the atoms, on top of the face, or where a neighbour has filled the site, none of which is sought here, and nor is any barrier.", "known_errors": ["Our check against measurements, mostly quoted ones, had only lone atoms in pure metals, with no halogen and only two on a lattice site. It added the interstitials' zero-point energies. For the deepest H's energy against the enthalpy of solution in the bulk, in 14 cases (H), rev-vdW-DF2 was off by a mean 0.11 eV (24% of their mean size), and by 21% in the changes between them, which met our mark. The first figure is 42% in RPBE, 52% in BEEF-vdW and 23% in r²SCAN+rVV10. For the face's state against the deepest, beside the enthalpy of segregation, in 15 cases (C, S, Si and H), rev-vdW-DF2 was off by a mean 0.29 eV (23% of their mean size), and by 56% in the changes between them, which missed our mark. The first figure is 25% in RPBE, 25% in BEEF-vdW and 30% in r²SCAN+rVV10. Those on a lattice site were off by 0.70 eV (50%) and 0.75 eV (79%), against measurements that we had marked beforehand as weak.", "In random samples, the differences between a case's states and tops moved by a mean 0.01 eV (1% of their mean size) and at most 0.10 eV, in 174 cases, with two more k-points each way in rev-vdW-DF2. Lone atoms' formation energies then moved by a mean 0.01 eV (1% of their mean size) and at most 0.14 eV, in 171 cases. The Bader charges' grid wasn't tested.", "Our DFT code, a second code with its own datasets, differed on the energies between states and tops by a mean 0.02 eV (1% of their mean size) and at most 0.14 eV, in 122 cases, and in r²SCAN+rVV10 by a mean 0.02 eV (1% of their mean size) and at most 0.15 eV, in 122 cases. It didn't repeat the formation energies.", "On lattice sites, a larger slab moved those differences in rev-vdW-DF2 by a mean 0.11 eV (13% of their mean size) and at most 0.53 eV, in 18 cases, and the formation energies by a mean 0.09 eV (5% of their mean size) and at most 0.59 eV, in 20 cases.", "Between the atoms, a larger slab moved those differences in rev-vdW-DF2 by a mean 0.08 eV (4% of their mean size) and at most 0.37 eV, in 9 cases, and the formation energies by a mean 0.05 eV (4% of their mean size) and at most 0.20 eV, in 9 cases.", "With three times the starts, on the same potential, 1 of 119 states and 1 of 15 tops were new or over 0.05 eV lower."], "sites": [{"site_under_the_outermost_atoms_Å": 0.0, "the_guest_lies": "beside or over the vacancy, rather than in it", "formation_energy_eV": {"rev-vdW-DF2": 5.77, "RPBE": 5.16, "BEEF-vdW": 5.53, "r²SCAN+rVV10": 6.01, "range": "0.85 eV, 15% of their mean size", "signs": "agree"}, "energy_over_that_at_4.3_Å_eV": {"rev-vdW-DF2": -5.65, "RPBE": -5.29, "BEEF-vdW": -5.45, "r²SCAN+rVV10": -5.95, "range": "0.66 eV, 12% of their mean size", "signs": "agree"}, "in_rev-vdW-DF2": {"move_off_the_site_Å": 1.26, "height_over_the_clean_face's_outermost_atoms_Å": 1.26, "nearest_neighbours_Å": {"Ti": [2.6, 2.6, 2.6, 2.6]}, "bader_charge_e": -0.65, "largest_move_of_a_film_atom_Å": 0.1, "it_and_its_neighbours_Å": "Ta 0.00 0.00 1.26; Ti -2.20 0.00 -0.12; Ti 0.00 -2.20 -0.12; Ti 2.21 0.00 -0.12; Ti 0.00 2.21 -0.12"}}, {"site_under_the_outermost_atoms_Å": 2.1, "the_guest_lies": "beside or over the vacancy, rather than in it", "formation_energy_eV": {"rev-vdW-DF2": 11.74, "RPBE": 10.87, "BEEF-vdW": 11.36, "r²SCAN+rVV10": 12.25, "range": "1.38 eV, 12% of their mean size", "signs": "agree"}, "energy_over_that_at_4.3_Å_eV": {"signs": "agree"}, "in_rev-vdW-DF2": {"move_off_the_site_Å": 0.83, "height_over_the_clean_face's_outermost_atoms_Å": -2.52, "nearest_neighbours_Å": {"Ti": [2.23, 2.23, 2.3, 2.58, 2.58, 2.64, 2.87], "N": [2.3, 2.33, 2.33]}, "bader_charge_e": -0.14, "largest_move_of_a_film_atom_Å": 0.55, "it_and_its_neighbours_Å": "Ta 0.00 0.00 -2.52; Ti -2.02 0.67 -1.89; Ti 0.67 -2.02 -1.89; N -1.59 -1.59 -2.04; Ti 0.71 0.71 -4.60; N -1.56 0.51 -4.18; N 0.52 -1.56 -4.18; Ti 0.43 2.51 -2.12; Ti 2.51 0.43 -2.12; Ti 0.43 0.43 0.04; Ti -1.63 -1.64 -4.23"}}, {"site_under_the_outermost_atoms_Å": 4.3, "the_guest_lies": "beside or over the vacancy, rather than in it", "formation_energy_eV": {"rev-vdW-DF2": 11.42, "RPBE": 10.46, "BEEF-vdW": 10.98, "r²SCAN+rVV10": 11.96, "range": "1.50 eV, 13% of their mean size", "signs": "agree"}, "in_rev-vdW-DF2": {"move_off_the_site_Å": 0.97, "height_over_the_clean_face's_outermost_atoms_Å": -4.69, "nearest_neighbours_Å": {"N": [2.19, 2.24, 2.24], "Ti": [2.26, 2.26, 2.27, 2.76, 2.76, 2.78, 2.79]}, "bader_charge_e": 0.05, "largest_move_of_a_film_atom_Å": 0.61, "it_and_its_neighbours_Å": "Ta 0.00 0.00 -4.69; N 1.51 -1.50 -4.18; N -0.61 -1.47 -6.27; N 1.47 0.61 -6.27; Ti -0.83 -1.94 -3.88; Ti 1.94 0.83 -3.88; Ti -0.84 0.85 -6.62; Ti -2.65 0.55 -4.16; Ti -0.55 2.65 -4.16; Ti 1.55 -1.55 -6.39; Ti -0.53 0.53 -2.01"}}], "doubts": ["Some of these results are doubtful; see the notes after them."], "notes_on_the_results": {"doubts": ["The state at 2.1 Å isn't the lowest that was found. A structure with one of the film's atoms moved by over 1.5 Å lies 6.01 eV lower, in rev-vdW-DF2 on the structures' mesh, and such structures weren't sought for themselves."]}, "run_times": ["rev-vdW-DF2 single points on a crystal at several volumes in VASP, 2 runs (1 to 2 atoms): 398 to 486 s each on 16 vCPUs (AMD EPYC).", "RPBE single points on a crystal at several volumes in VASP, 2 runs (1 to 2 atoms): 25 to 38 s each on 16 vCPUs (AMD EPYC).", "BEEF-vdW single points on a crystal at several volumes in VASP, 2 runs (1 to 2 atoms): 386 to 399 s each on 16 vCPUs (AMD EPYC).", "r²SCAN+rVV10 single points on a crystal at several volumes in VASP, 2 runs (1 to 2 atoms): 97 to 128 s each on 16 vCPUs (AMD EPYC).", "a search with the learned potential PET-MAD, 4 runs (96 atoms): 50 to 120 s each on 16 vCPUs (AMD EPYC).", "rev-vdW-DF2 relaxation of a slab in VASP, with the learned potential PET-MAD choosing the steps, 7 runs (96 atoms): 2,178 to 5,123 s each on 16 vCPUs (AMD EPYC, Intel Xeon).", "rev-vdW-DF2 single point on a slab in VASP, with Bader's charges by critic2, 5 runs (96 atoms): 1,274 to 1,863 s each on 16 vCPUs (AMD EPYC, Intel Xeon).", "RPBE, BEEF-vdW and r²SCAN+rVV10 single points on a slab in VASP, 4 runs (96 atoms): 4,733 to 8,790 s each on 16 vCPUs (AMD EPYC, Intel Xeon).", "rev-vdW-DF2 test for spin in VASP, 4 runs (96 atoms): 4,165 to 20,730 s each on 16 vCPUs (AMD EPYC, Intel Xeon).", "rev-vdW-DF2 relaxation of a molecule, and its single points in four functionals, in VASP, 2 runs (2 to 4 atoms): 132 to 197 s each on 16 vCPUs (AMD EPYC, Intel Xeon)."]}